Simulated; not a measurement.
{"formula": "BaPtAgSb2", "space_group": "P4/nmm", "property": "relaxed structure and formation energy", "method": {"name": "r²SCAN+rVV10", "program": "dft"}, "notes": ["A learned potential took the relaxation's first steps, and DFT finished it. No distortion of lower symmetry was looked for, except any that an order of spins or orbitals brings, so the crystal may be unstable against one.", "The values with spin–orbit coupling rest on a further run, with no atom moved. All the others leave it out.", "The hull is built from a list of measured and predicted phases of these elements, in the same method. Most of those were relaxed by a learned potential and then loosely by DFT, which in a few left the potential's cell as it was.", "In our tests the cohesive energies of 22 transition metals missed by 0.4 eV per atom on average, and a compound carries its elements' errors in proportion.", "The states at the Fermi level are averaged over about 0.1 eV.", "A label such as Sb1 counts that element's sites, in the structure's order.", "The formation energy is relative to bcc Ba, fcc Pt, fcc Ag and rhombohedral Sb."], "structure": {"origin_choice": 2, "cell": {"a": 4.799, "c": 10.951}, "sites": [["Ba", "2c", 0.25, 0.25, 0.2528], ["Pt", "2c", 0.25, 0.25, 0.6127], ["Ag", "2a", 0.75, 0.25, 0], ["Sb", "2b", 0.75, 0.25, 0.5], ["Sb", "2c", 0.25, 0.25, 0.8568]], "relaxed_in": "r²SCAN+rVV10", "before_relaxation": {"source": "a calculated one from the Open Quantum Materials Database", "space_group": "P2_1/m", "cell": {"a": 4.859, "b": 4.854, "c": 11.053, "beta": 90.23}, "sites": [["Ba", "2e", 0.2471, 0.25, 0.2532], ["Pt", "2e", 0.2509, 0.25, 0.613], ["Ag", "2e", 0.7628, 0.25, 0], ["Sb", "2e", 0.2593, 0.25, 0.8566], ["Sb", "2e", 0.7498, 0.25, 0.5001]]}}, "values": {"formation_energy_eV_per_atom": -0.803, "energy_above_hull_meV_per_atom": 0, "cohesive_energy_eV_per_atom": 4.22, "band_gap_eV": 0.0, "states_at_fermi_level_per_eV_per_atom": 0.29, "unenhanced_sommerfeld_coefficient_mJ_per_K2_per_mol_of_atoms": 0.68, "density_g_per_cm3": 9.0, "volume_Å3_per_atom": 25.22, "magnetic_order": "none", "formation_energy_with_spin_orbit_eV_per_atom": -0.793, "band_gap_with_spin_orbit_eV": 0.0, "states_at_fermi_level_with_spin_orbit_per_eV_per_atom": 0.28, "dimensions_of_bonding": 3, "is_polar": false, "nearest_neighbours_Å": {"Pt–Sb": 2.67, "Ag–Sb": 2.87, "Ba–Sb": 3.6}, "neighbours": {"Ba": "8 Sb (4 at 3.60 and 4 at 3.62 Å), 4 Ag at 3.66 Å and 4 Pt at 3.70 Å [1 more Sb at 4.34 Å]", "Pt": "5 Sb (1 at 2.67 and 4 at 2.70 Å) and 4 Ba at 3.70 Å", "Ag": "4 Sb at 2.87 Å, 4 Ag at 3.39 Å and 4 Ba at 3.66 Å", "Sb1": "4 Pt at 2.70 Å, 4 Sb at 3.39 Å and 4 Ba at 3.62 Å", "Sb2": "1 Pt at 2.67 Å, 4 Ag at 2.87 Å and 4 Ba at 3.60 Å"}, "lowest_mixture_of_other_formulas": [{"formula": "BaAgSb", "space_group": "P6_3/mmc", "share_of_atoms": 0.4, "formation_energy_eV_per_atom": -0.925, "structure_is_from": "the Materials Project"}, {"formula": "BaPt4Sb6", "space_group": "C2/c", "share_of_atoms": 0.367, "formation_energy_eV_per_atom": -0.71, "structure_is_by_analogy": true}, {"formula": "BaPt2Sb2", "space_group": "C2/m", "share_of_atoms": 0.167, "formation_energy_eV_per_atom": -0.894, "structure_is_from": "our own calculations"}, {"formula": "Ag", "share_of_atoms": 0.067}], "energy_above_that_mixture_meV_per_atom": -23}, "notes_on_the_results": {"notes": ["The crystal's relaxation began in space group P2_1/m with 10 atoms in the primitive cell, and ended within 0.03 Å of the higher symmetry of space group P4/nmm.", "No other structure of this formula was found to lie lower.", "No lower state came from starting with parallel spins."], "on_the_method": {"known_error": "On compounds with a large volume per atom in our tests, it missed measured formation enthalpies by 0.06 eV per atom and volumes by 1.7% on average. Its competing phases and elements may have used any of our builds. Put on one zero, their energies agreed within 0.13 meV per atom in nine of ten, but about one magnetic run in fifty ended in another state."}}, "run_times": {"relaxation_and_ground_state": ["The learned potential PET-MAD, first guess at the structure, which DFT may not use (10 atoms): 10 s on 4 vCPUs (AMD EPYC).", "r²SCAN+rVV10 single point, 2 runs (10 atoms): 16 s (32 k-points, spin-polarised) and 18 s (128 k-points, light settings) on 4 vCPUs (AMD EPYC).", "r²SCAN+rVV10 single point, 2 runs (10 atoms, 128 k-points, spin-polarised, light settings): 7 to 10 s each on 16 vCPUs (AMD EPYC).", "r²SCAN+rVV10 relaxation, 2 runs (10 atoms): 17 s (144 k-points, 6 steps) and 22 s (360 k-points, 4 steps) on 16 vCPUs (AMD EPYC).", "r²SCAN+rVV10 single point with band energies (10 atoms, 168 k-points, bands at 254 k-points): 14 s on 16 vCPUs (AMD EPYC).", "r²SCAN+rVV10 single point with density of states (10 atoms, 72 k-points, 576-point k-mesh for the density of states): 18 s on 16 vCPUs (AMD EPYC).", "r²SCAN+rVV10+SOC single point with density of states (10 atoms, 72 k-points, 576-point k-mesh for the density of states): 49 s on 16 vCPUs (AMD EPYC).", "Together these used 39 vCPU-minutes."]}}